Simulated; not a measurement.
{"formula": "HfZn2Sn", "space_group": "P4/mmm", "property": "optical response and colour of a metal", "method": {"name": "r²SCAN", "program": "dft", "known_error": "In our tests on 21 metals, its reflectance near 633 nm missed the measured one by 4 percentage points in the median, but by 19 to 28 in copper, TiN and AuAl₂, and in an earlier test by 38 in VN."}, "notes": ["The spectrum is that of independent particles, without local fields or spin–orbit coupling. The free electrons' damping isn't calculated, but taken as 0.1 eV. The transitions between bands are smeared by 0.1 eV, and their lifetimes, which would smooth peaks and dips, are left out.", "A reflectance is a flat surface's at normal incidence, and the colour is that of its mirror reflection in daylight. They and ε are means over polarisations. The film is free-standing and has that mean ε, and the sunlight is AM1.5G. The sphere is far smaller than the wavelength, and a value for a range is a mean over photon energy.", "The lowest plasmon is taken as the first energy at which ε₁ rises through zero with an ε₂ under 2, or under 5 if that zero is sharp. The strongest peak of energy loss can lie far higher. Over 8 eV ε₁ often grazes zero, so the plasmon can be many eV wide, and another zero could have counted. Its energy hasn't been tested against measurement.", "The remaining notes are on the crystal's structure and ground state.", "r²SCAN puts grey tin, the reference for Sn, about 0.1 eV per atom too far below white tin, the metal (against the real difference in Mehl et al., arXiv:2010.07168). So a metal's formation energy can be about 0.1 eV too high for each Sn atom, as our fit to measured intermetallics also finds, with a wide scatter. That changes its energy above the hull only where elemental Sn is a competing phase."], "structure": {"cell": {"a": 4.155, "c": 4.122}, "sites": [["Hf", "1a", 0, 0, 0], ["Zn", "2e", 0, 0.5, 0.5], ["Sn", "1c", 0.5, 0.5, 0]], "relaxed_in": "r²SCAN", "starting_structure": "a calculated one from the Alexandria database"}, "values": {"unscreened_plasma_energy_of_free_electrons_eV": 5.94, "least_unscreened_plasma_energy_over_polarisations_eV": 5.82, "polarisation_of_plasmon_and_onset": "none, as they are those of the mean ε", "lowest_plasmon_eV": 14.95, "interband_onset_eV": null, "reflectance_percent": {"450 nm": 56, "550 nm": 57, "633 nm": 52, "650 nm": 52}, "permittivity_at_633_nm": {"ε1": 9.1, "ε2": 23}, "interband_ε2": {"0.5 eV": 17, "0.75 eV": 16, "1 eV": 15, "1.25 eV": 13, "1.5 eV": 16, "2 eV": 23, "3 eV": 20, "5 eV": 11}, "colour_CIELAB": {"L*": 79, "a*": -3, "b*": 0, "C*": 3}, "sunlight_absorbed_by_an_opaque_piece_percent": 42, "daylight_through_a_10_nm_film_percent": 17, "width_of_hyperbolic_range_eV": 0.0, "absorption_of_a_small_sphere_in_water_um2_per_um3": {"400 to 700 nm": 11, "700 to 1350 nm": 6.6}, "mean_interband_ε2_from_800_to_2500_nm": 15}, "ground_state": {"method": "r²SCAN", "program": "dft", "energy_above_hull_meV_per_atom": 13, "magnetic_order": "none"}, "notes_on_the_results": {"notes": ["The free electrons' plasma energy is 5.94 eV (6.0 across c and 5.8 along c). The mean ε₁ first rises through zero at 1.29 eV, but with an ε₂ of 15 that is too damped to count as a plasmon. The lowest zero that is sharp, or has little loss, is the plasmon at 14.95 eV.", "Up to 8 eV, the mean ε₂ of the transitions between bands has a local peak of 27 at 2.2 eV. It is already over 1 at 0.3 eV, the lowest energy that is looked at, so no onset is given. A clear window, in which it stays under 1 just above the plasmon, is looked for only where the plasmon lies under 5 eV.", "At 633 nm, depending on the polarisation, it reflects 53% across c and 50% along c, a contrast of 4 points by the unrounded values.", "Between 0.5 and 5 eV, a small sphere of it in water absorbs with its most prominent peak at 1.28 eV, where its cross-section for each volume is 9.0 μm² per μm³ and ε is −1.0 + 12i for the polarisation that absorbs most. By 5 eV that cross-section has risen further, to 46. The sphere's plasmon needs ε₁ near −3.5 and a small ε₂.", "From 2.42 eV to 2.66 eV, ε₁ is negative for one polarisation and positive for another. But to count as hyperbolic it has to be larger in size than ε₂ in both, and no such range is 0.05 eV wide. Within that stretch it comes nearest at 2.52 eV, where ε is −0.69 + 22i across c and 0.73 + 25i along c."]}, "run_times": {"this_property": ["r²SCAN single point with independent-particle optics (4 atoms, 864 k-points, 27 empty bands): 85 s on 4 vCPUs (AMD EPYC)."]}}